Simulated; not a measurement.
{"formula": "Li8IrO6", "space_group": "R-3", "property": "Bader charges", "method": {"name": "r²SCAN, with Bader's analysis of the density", "program": "our DFT code", "known_error": "In our tests on over 100 crystals, our DFT code's and VASP's mean charges of an element differed by 0.01 e in the median, and by about 0.3 e at most, in perchlorates, where our DFT code's match a calculation with all the electrons."}, "notes": ["A Bader charge is not an oxidation state: in a salt it's usually smaller, and in an alloy it also counts how the atoms share the space.", "Our own script averages the atoms' charges, and gives any maximum of the density on a bond between two like atoms of a non-metal or metalloid to those atoms.", "The values leave out spin–orbit coupling.", "The remaining notes are on the crystal's structure and ground state.", "The ground state's two gaps alone don't show whether spin–orbit coupling has inverted the bands.", "The magnetic orders were compared without spin–orbit coupling, which is strong on Ir, and can change which is lowest.", "r²SCAN can choose the wrong magnetic order, or give one to a crystal that really has none."], "caution": "The crystal's structure or ground state is in some doubt; see the notes after the results.", "structure": {"cell": {"a": 5.387, "c": 14.914}, "sites": [["Li", "6c", 0, 0, 0.3415], ["Li", "18f", 0.0159, 0.3676, 0.8827], ["Ir", "3a", 0, 0, 0], ["O", "18f", 0.0106, 0.3158, 0.0801]], "relaxed_in": "r²SCAN", "starting_structure": "a calculated one from the Materials Project"}, "values": {"mean_charges_e": {"Li": 0.88, "Ir": 1.61, "O": -1.44}, "mean_basin_volumes_Å3": {"Li": 2.8, "Ir": 12.7, "O": 15.0}}, "ground_state": {"method": "r²SCAN", "program": "our DFT code", "energy_above_hull_meV_per_atom": 13, "magnetic_order": "antiferromagnetic"}, "notes_on_the_results": {"notes": ["The remaining notes are on the crystal's structure and ground state.", "Without a U, the gap in r²SCAN of a compound with moments on an open d shell can be several times too narrow.", "Spin–orbit coupling takes the ground state's largest spin moment from 0.50 to 0.17 μB."]}, "run_times": {"this_property": ["Our DFT code, r²SCAN single point with Bader charges (30 atoms, 400 k-points, spin-polarised): 78 s on 16 vCPUs (AMD EPYC)."]}}